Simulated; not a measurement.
{"formula": "C10H5F4MnO2", "space_group": "P-1", "property": "relaxed structure and formation energy", "method": {"name": "r²SCAN+rVV10", "program": "dft", "known_error": "On molecular and organic crystals with hydrogen in our tests, none with a Hubbard U, it put 14 formation energies 0.1 eV per atom below their measured enthalpies, and made volumes 5% too small, on average. Its competing phases and elements may have used any of our builds. Put on one zero, their energies agreed within 0.13 meV per atom in nine of ten, but about one magnetic run in fifty ended in another state."}, "notes": ["The hull is built from a list of measured and predicted phases of these elements, in the same method. Most of those were relaxed by a learned potential and then loosely by DFT, which in a few left the potential's cell as it was.", "In our tests the cohesive energies of 22 transition metals missed by 0.4 eV per atom on average, and a compound carries its elements' errors in proportion.", "The formation energy leaves out zero-point energy, which matters with so much hydrogen.", "The cohesive energy is relative to free atoms, and not to free molecules.", "An organic compound can lie far above the hull and still keep, since its bonds change only over high barriers.", "The groups are judged by their atoms' distances, and leave out bonds to metals.", "A label such as H1 counts that element's sites, in the structure's order.", "Our list of phases has no other structure of this formula, so none was compared.", "In a crystal of molecules, the gap in r²SCAN+rVV10 was typically 35 to 45% narrower than by G₀W₀ in our tests."], "caution": "Some of these results are doubtful; see the notes after them.", "values": {"formation_energy_eV_per_atom": -0.484, "energy_above_hull_meV_per_atom": 502, "cohesive_energy_eV_per_atom": 5.1, "band_gap_eV": 3.37, "gap_is_direct": true, "least_direct_gap_eV": 3.37, "density_g_per_cm3": 2.05, "volume_Å3_per_atom": 10.58, "magnetic_order": "none", "covalent_groups_of_non_metals_per_formula_unit": {"C5H5": 1, "CO": 2, "C3F4": 1}, "dimensions_of_bonding": 0, "is_polar": false, "nearest_neighbours_Å": {"H–C": 1.08, "C–O": 1.15, "C–C": 1.31, "C–F": 1.33, "Mn–C": 1.77}, "neighbours": {"Mn": "9 C at 1.77 to 2.16 Å", "H1, H2, H3, H4 and H5": "1 C at 1.08 Å", "C1 and C2": "1 O at 1.15 Å and 1 Mn at 1.77 Å (O–C–Mn 178 to 180°)", "C3": "2 C at 1.31 and 1.39 Å (144° apart) and 1 Mn at 1.98 Å", "C4": "2 F at 1.36 and 1.37 Å, 1 C at 1.39 Å and 1 Mn at 2.04 Å", "C5": "1 C at 1.31 Å and 2 F at 1.33 Å", "C6, C7, C8, C9 and C10": "1 H at 1.08 Å, 2 C at 1.42 to 1.43 Å (C–C–C 108°) and 1 Mn at 2.13 to 2.16 Å", "O1 and O2": "1 C at 1.15 Å", "F1, F2, F3 and F4": "1 C at 1.33 to 1.37 Å"}, "lowest_mixture_of_other_formulas": [{"formula": "C", "share_of_atoms": 0.451}, {"formula": "Mn3F8·2H2O", "space_group": "P-1", "share_of_atoms": 0.258, "formation_energy_eV_per_atom": -2.265, "structure_is_by_analogy": true}, {"formula": "(H3O)F", "space_group": "Pnma", "share_of_atoms": 0.227, "formation_energy_eV_per_atom": -1.363, "structure_is_from": "the Materials Project"}, {"formula": "(H3O)(HF)F", "space_group": "P2_1/c", "share_of_atoms": 0.053, "formation_energy_eV_per_atom": -1.46, "structure_is_from": "the Materials Project"}, {"formula": "CO2", "space_group": "Pa-3", "share_of_atoms": 0.011, "formation_energy_eV_per_atom": -1.384, "structure_is_from": "the Materials Project"}], "energy_above_that_mixture_meV_per_atom": 502}, "measured": ["Measured at an unlisted temperature: a = 6.666 Å, b = 7.181 Å, c = 11.803 Å, α = 81.32°, β = 84.44° and γ = 71.33° (Lentz and Willemsen, Organometallics, 1999; COD 4077821). The relaxed volume is 11.9% smaller. In the measured cell, the relaxed fractional coordinates put the farthest atom 0.54 Å from its measured place.", "Measured: volume 12.01 Å³/atom (293 K, diffraction)."], "structure": {"cell": {"a": 6.407, "b": 6.671, "c": 11.462, "alpha": 82.24, "beta": 90.74, "gamma": 73.88}, "sites": [["Mn", "2i", 0.0359, 0.2392, 0.2237], ["H", "2i", 0.3038, 0.4787, 0.1004], ["H", "2i", 0.2999, 0.45, 0.3361], ["H", "2i", 0.3267, 0.098, 0.042], ["H", "2i", 0.3277, 0.0487, 0.4247], ["H", "2i", 0.3423, 0.8303, 0.2409], ["C", "2i", 0.0958, 0.9238, 0.6888], ["C", "2i", 0.1154, 0.7904, 0.8998], ["C", "2i", 0.1555, 0.552, 0.6883], ["C", "2i", 0.1602, 0.4574, 0.8043], ["C", "2i", 0.235, 0.5229, 0.5855], ["C", "2i", 0.3143, 0.3379, 0.1612], ["C", "2i", 0.3144, 0.3219, 0.2858], ["C", "2i", 0.3272, 0.136, 0.1304], ["C", "2i", 0.3266, 0.1104, 0.3326], ["C", "2i", 0.3346, -0.0051, 0.2358], ["O", "2i", 0.181, 0.0266, 0.6296], ["O", "2i", 0.2143, 0.8109, 0.9798], ["F", "2i", 0.0646, 0.2994, 0.8314], ["F", "2i", 0.1863, 0.6649, 0.4888], ["F", "2i", 0.3761, 0.3495, 0.5593], ["F", "2i", 0.3478, 0.3985, 0.8744]], "relaxed_in": "r²SCAN+rVV10", "before_relaxation": {"source": "a measured one from the Crystallography Open Database", "space_group": "P-1", "cell": {"a": 6.666, "b": 7.181, "c": 11.803, "alpha": 81.32, "beta": 84.44, "gamma": 71.33}, "sites": [["Mn", "2i", 0.0213, 0.2338, 0.2252], ["H", "2i", 0.2807, 0.4302, 0.0966], ["H", "2i", 0.2867, 0.4043, 0.3075], ["H", "2i", 0.3049, 0.109, 0.0445], ["H", "2i", 0.3118, 0.0576, 0.3877], ["H", "2i", 0.3262, 0.8731, 0.2201], ["C", "2i", 0.1098, 0.9171, 0.6803], ["C", "2i", 0.1226, 0.7911, 0.8898], ["C", "2i", 0.1627, 0.5617, 0.6813], ["C", "2i", 0.1792, 0.4807, 0.7952], ["C", "2i", 0.2308, 0.5182, 0.5796], ["C", "2i", 0.2904, 0.3161, 0.1478], ["C", "2i", 0.2933, 0.3023, 0.2658], ["C", "2i", 0.3038, 0.1377, 0.1189], ["C", "2i", 0.3078, 0.1095, 0.3105], ["C", "2i", 0.3153, 0.0062, 0.2163], ["O", "2i", 0.1949, 0.009, 0.6183], ["O", "2i", 0.2113, 0.807, 0.9638], ["F", "2i", 0.098, 0.3315, 0.8356], ["F", "2i", 0.1794, 0.6371, 0.4828], ["F", "2i", 0.3639, 0.3465, 0.5526], ["F", "2i", 0.3676, 0.4317, 0.8468]]}}, "notes_on_the_results": {"notes": ["DFT reaches this structure both by itself and after a learned potential has taken the relaxation's first steps. No distortion of lower symmetry was looked for, except any that an order of spins or orbitals brings, so the crystal may be unstable against one.", "The crystal's relaxation moved far from the starting structure.", "Its volume ends 12% smaller and its cell's b ends 7% shorter than in the measured structure from which it began. The calculation leaves out thermal and zero-point expansion.", "The strongest bonds, judged by their lengths, form separate MnH₅C₁₀O₂F₄ groups, and the shortest contact between those is H–O at 2.37 Å. Between atoms other than H it is O–F at 2.81 Å.", "The formation energy is relative to antiferromagnetic δ-Mn (lower in r²SCAN+rVV10 than its usual form), H₂ molecules, graphite, O₂ molecules and F₂ molecules.", "No lower state came from starting with parallel or opposed spins.", "The band gap is direct, at a point near k = (0.02, 0.31, 0.45). The valence bands are as high at the zone-boundary point k = (0, 0.5, 0.5), to within 0.01 eV. Here k is in the reciprocal axes of the conventional cell."]}, "run_times": {"relaxation_and_ground_state": ["The learned potential PET-OMat, first guess at the structure, which DFT may not use (44 atoms): 16 s on 4 vCPUs (Intel Xeon).", "r²SCAN+rVV10 single point, 10 runs: from 7 s (44 atoms, 18 k-points, light settings) to 28 s (44 atoms, 40 k-points, spin-polarised, light settings) on 16 vCPUs (AMD EPYC), summing to 3.0 min.", "r²SCAN+rVV10 relaxation, 5 runs (44 atoms): from 11 s (24 k-points, 2 steps) to 38 s (18 k-points, 17 steps) on 16 vCPUs (AMD EPYC), summing to 97 s.", "r²SCAN+rVV10 single point with band energies, 3 runs (44 atoms, 24 k-points): from 11 s (bands at 15 k-points) to 19 s (bands at 88 k-points) on 16 vCPUs (AMD EPYC), summing to 47 s.", "Together these used 87 vCPU-minutes."]}}